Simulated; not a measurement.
{"formula": "Cs2ZrCl6", "space_group": "Fm-3m", "property": "orbital make-up of the electronic states", "method": {"name": "r²SCAN+rVV10, with Löwdin's projections of the states", "program": "our DFT code", "known_error": "In our tests on 61 crystals, our DFT code and VASP agreed within 0.05 eV on a centre and 1 point on a share nine times in ten, but another choice of orbitals often changes a share by 10 to 60% of itself, and typically moves a centre by 0.1 eV, or by 0.3 for an early metal's d and 0.7 for a metal's p."}, "notes": ["Our DFT code projects the states on free atoms' orbitals, made orthogonal by Löwdin's method, and our own script averages over energy, so counts and shares are approximate.", "A shell's centre is the mean energy of the middle 80% of its filled states, over all its element's atoms, and its marks are the means around their 10% and 90% points. Its count includes its share of the bonds, so a formally empty shell has one too.", "Energies are from the valence-band top, and states are counted down to −17 eV. A shell may have gaps between its marks, so its centre is a mean and needn't be a level. Weight in a distant band can pull a mark far out, and the centre too.", "The shares of the highest filled and the lowest empty state are means over any states that are degenerate with them. Those within 0.3 eV can differ, since a flatter band nearby can outweigh that state.", "The rest of the states lies in shells that aren't named, such as most elements' outer s, or in no orbital, as between the atoms. Most metals' empty p shells aren't projected on, so their neighbours' counts and shares take in part of that weight.", "The empty d shell of Cs isn't projected on, so the other atoms' shares take in part of that weight.", "These states are calculated without spin–orbit coupling, which would split Cs 5p.", "The remaining notes are on the crystal's structure and ground state.", "The gap of a halide in r²SCAN+rVV10 is typically 25 to 35% too narrow, by our tests."], "values": {"filled_shells": {"Cs 5p": {"electrons_per_atom": 6.0, "centre_eV": -5.68, "lower_mark_eV": -5.8, "upper_mark_eV": -5.3}, "Zr 4d": {"electrons_per_atom": 2.4, "centre_eV": null, "lower_mark_eV": null, "upper_mark_eV": -1.8}, "Cl 3p": {"electrons_per_atom": 5.5, "centre_eV": -1.17, "lower_mark_eV": -2.4, "upper_mark_eV": -0.2}}, "shares_within_0.3_eV_of_the_valence_band_top_percent": {"Cl 3p": 99, "the rest": 1}, "shares_within_0.3_eV_of_the_conduction_band_bottom_percent": {"Zr 4d": 78, "Cl 3p": 17, "the rest": 6}, "shares_of_the_highest_filled_state_percent": {"Cl 3p": 100}, "shares_of_the_lowest_empty_state_percent": {"Zr 4d": 79, "Cl 3p": 12, "the rest": 9}}, "structure": {"cell": {"a": 10.312}, "sites": [["Cs", "8c", 0.25, 0.25, 0.25], ["Zr", "4a", 0, 0, 0], ["Cl", "24e", 0.24, 0, 0]], "relaxed_in": "r²SCAN+rVV10", "starting_structure": "a measured one from the Crystallography Open Database"}, "ground_state": {"method": "r²SCAN+rVV10", "program": "our DFT code", "energy_above_hull_meV_per_atom": 0, "magnetic_order": "none"}, "notes_on_the_results": {"notes": ["Part of Zr 4d lies far down, among the s bands, which pull its lower mark down to −12.1 eV, and can pull its centre too, which comes out at −2.93 eV, so neither is given as a value.", "The highest energy at which Cs 5p holds most of the states is −5.56 eV, and the next band begins 2.50 eV above that."]}, "run_times": {"this_property": ["Our DFT code, r²SCAN+rVV10 single point with density of states (9 atoms, 5×5×5 k-mesh, 10×10×10 k-mesh for the density of states): 9 s on 16 vCPUs (AMD EPYC)."]}}